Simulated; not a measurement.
{"formula": "TlBr", "space_group": "Pm-3m", "property": "an insulator's onset of absorption, refractive index and limiting solar efficiency", "method": {"name": "an absorption spectrum, starting from the crystal as relaxed in r²SCAN+rVV10", "program": "dft", "settings": {"gap": "G0W0", "wavelength": 589, "thickness": 500}, "run_in": "r²SCAN+rVV10", "by_quantity": ["optical gap: r²SCAN+rVV10 with independent particles and G₀W₀'s gap, where absorption reaches 1 per μm", "band gap: G₀W₀ from r²SCAN", "birefringence: r²SCAN+rVV10 with independent particles and G₀W₀'s gap, at 589 nm; in size", "birefringence: r²SCAN+rVV10 with independent particles and G₀W₀'s gap, at long wavelengths; in size", "electronic permittivity: r²SCAN+rVV10 with independent particles and G₀W₀'s gap", "refractive index: r²SCAN+rVV10 with independent particles and G₀W₀'s gap, at 589 nm", "refractive index: r²SCAN+rVV10 with independent particles and G₀W₀'s gap, at long wavelengths"], "in_general": "Direct transitions are summed as independent particles, usually on r²SCAN's bands, and all are moved by one shift, to the chosen method's least direct gap. Excitons, local fields, phonons and spin–orbit coupling are left out. Abbe numbers are typically a quarter too high, and absorption near the edge is often only half the measured. The DFT code gives the shifted dielectric function and the gap's transitions, from few k-points, since it interpolates by k·p theory. Our own scripts work out the absorption, indices, Kane energy and a film's limiting efficiency under NREL's ASTM G173 spectrum.", "caveats": ["A shift to G₀W₀'s gap, with no excitons to draw the absorption back down, tends to make the index and its dispersion too low, most where the gap is wide."]}, "notes": ["A shift to G₀W₀'s gap, with no excitons to draw the absorption back down, tends to make the index and its dispersion too low, most where the gap is wide. Our tests of the index and the Abbe number were with HSE06's gap."], "structure": {"cell": {"a": 3.946}, "sites": [["Tl", "1a", 0, 0, 0], ["Br", "1b", 0.5, 0.5, 0.5]], "relaxed_in": "r²SCAN+rVV10", "starting_structure": "a measured one from the Crystallography Open Database"}, "values": {"photon_energy_at_which_absorption_reaches_1_per_μm_in_eV": 3.29, "height_of_the_onset_of_absorption_above_the_band_gap_in_eV": 0.02, "Kane_energy_of_the_transition_across_the_least_direct_gap_in_eV": 3.01, "spread_of_the_onset_of_absorption_between_polarisations_in_eV": 0, "absorption_coefficient_at_589_nm_in_per_μm": 0, "limiting_solar_efficiency_of_a_film_500_nm_thick_in_%": 2.3, "refractive_index_at_589_nm": 2.39, "refractive_index_at_589_nm_if_that_lies_below_the_direct_gap": 2.39, "long-wave_refractive_index_by_independent_particles": 2.29, "electronic_permittivity_by_independent_particles": 5.22, "birefringence_at_589_nm": 0, "birefringence_at_589_nm_if_that_lies_below_the_direct_gap": 0, "long-wave_birefringence_by_independent_particles": 0, "Abbe_number": 16.5, "band_gap_by_G₀W₀_to_which_the_spectrum_is_moved_in_eV": 3.27}, "notes_on_the_results": {"notes": ["Optical spectrum by independent particles, in the DFT code with r²SCAN+rVV10, without excitons, local fields, phonons or spin–orbit coupling. Every transition is moved up by 1.09 eV, which makes the least direct gap the same as in G₀W₀ from r²SCAN, 3.27 eV. That is also its band gap.", "The transition across r²SCAN+rVV10's least direct gap, at X, is allowed: its Kane energy 2|p|²/m is 3.01 eV, as a mean over polarisations.", "Averaged over polarisations, absorption reaches 1 per μm (10⁴ cm⁻¹) at 3.29 eV, which is 0.02 eV above the band gap of 3.27 eV, and 10 per μm at 4.26 eV. At 589 nm (2.10 eV) there is none.", "Up to 10 eV, the mean ε₂ has a peak of 14 at 6.3 eV.", "With the ions held, the mean permittivity is 5.22 in the static limit, for a long-wave index of 2.29. At 589 nm the refractive index is 2.39. The index rises by 0.0841 from 656 to 486 nm, for an Abbe number of 16.5.", "So wide a gap takes little sunlight: a film 500 nm thick would have a limiting efficiency of 2.3%.", "With Tl, spin–orbit coupling could lower the edge by anything from almost nothing to about 1.2 eV, depending on which states form it, and any change that the coupling has been found to make in this crystal's gap is a guide to how much."]}, "run_times": {"this_calculation": ["G₀W₀@r²SCAN quasiparticle energies with their ground state, 6 runs (2 atoms): from 3 s (2×2×2 k-mesh, 150 bands, 100 eV screening cutoff) to 2.4 min (2×2×2 k-mesh, 1,135 bands, 400 eV screening cutoff) on 4 vCPUs (Intel Xeon), summing to 4.4 min.", "G₀W₀@r²SCAN quasiparticle energies with their ground state (2 atoms, 2×2×2 k-mesh, 2,070 bands, 600 eV screening cutoff): 5.3 min on 16 vCPUs (Intel Xeon).", "r²SCAN+rVV10 single point with band energies (2 atoms, 128 k-points, bands at 17 k-points): 2 s on 4 vCPUs (Intel Xeon).", "r²SCAN+rVV10 single point with independent-particle optics, 2 runs (2 atoms, 256 k-points): 2 s (1 k-point for the optics, 5 empty bands) and 4 s (12 empty bands) on 4 vCPUs (Intel Xeon).", "Together these used 1.7 vCPU-hours."]}}